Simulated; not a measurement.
{"material": "amorphous SiO₂/largely crystalline HfO₂ with an oxide layer of 50% Lu and 50% Pa", "family": "dipole layers between amorphous silica and largely crystalline hafnia", "design": {"dopant": "Lu", "codopant": "Pa", "share": 50}, "added_cations_1e14_per_cm2": {"Lu": 3.63, "Pa": 3.63}, "method": "Learned potentials made this structure. NEP89 quenched the two films, and PET-MAD relaxed them, and then, with every mass set to 25 u, melted the middle of the stack at 5000 K, held it at 3200 K for 4.5 ps, cooled it to 1400 K in 9 ps and then to 100 K, and relaxed it. r²SCAN at 500 eV (PAW, Γ point, dipole correction) then relaxed it for up to 12 steps, towards 0.12 eV/Å. Atoms tagged 0 stayed where the potentials put them, and those tagged 2 moved as one body. The undoped stacks' and crystalline oxides' values were calculated beforehand in the DFT code, with the same PAW files. A threshold shift is the vacuum step of a blank, which is the same stack with a layer of HfO₂, less this stack's.", "check_against_measurements": "This method missed its check: for six elements, differences between mean shifts were 0.32 V off, where 0.25 was allowed and predicting no change gives 0.44. That supports a large change's direction, and not its size. The other quantities are unchecked. No measured shift was compared for Lu. No measured shift was compared for Pa.", "limits": "There is no silicon channel, gate metal or fixed charge, and the layer was put at the interface by hand. The potentials have no explicit long-range electrostatics. PET-MAD's energies favour large dipoles more than r²SCAN's do, so it probably exaggerates differences between layers. The slab's free faces can set its gap. The melt's height is fixed by an assumed volume for each oxide, which the added thickness mostly repeats.", "note": "This is one small glass. Its step scatters from glass to glass by 0.6 to 1.2 V, depending on the layer, so only the mean of many is a prediction. A state's shares are as the DFT code divides it among the atoms, and another division would give other shares.", "zero_of_the_shifts": "The blank only adds HfO₂ to HfO₂, which should shift nothing, yet its vacuum step lies 0.26 ± 0.05 V from that of the stack with no layer, for an unknown cause. So the zero of these shifts is unsure by about that much, and those from the blank were mostly more negative than the measured ones.", "threshold_shift_of_all_cells_V": {"mean": 0.011, "standard_error": 0.061, "cells": 128, "mean_from_the_stack_with_no_layer": 0.276}, "r2SCAN": {"vacuum_step_hafnia_less_silica_eV": -1.533, "slab_gap_eV": 3.187, "highest_filled_state_shares": {"O": 0.81, "Si": 0.01, "Hf": 0.01, "Pa": 0.14, "Lu": 0.03}, "lowest_empty_state_shares": {"O": 0.1, "Si": 0.0, "Hf": 0.01, "Pa": 0.89, "Lu": 0.0}, "threshold_shift_V": 0.009, "largest_force_left_eV_per_angstrom": 3.297, "dopants": {"Lu": {"effective_coordination_number": 5.47, "oxygen_bond_angstrom": 2.23, "share_of_its_oxygens_on_Si": 0.33, "share_of_its_oxygens_on_Hf": 0.67}, "Pa": {"effective_coordination_number": 5.21, "oxygen_bond_angstrom": 2.171, "share_of_its_oxygens_on_Si": 0.18, "share_of_its_oxygens_on_Hf": 0.77}}, "Si_O_Si_bridges": 43, "oxygens_on_one_Si": 10, "O_O_bonds": 0}, "structure_from_the_learned_potentials": {"cell_angstrom": [10.5, 10.5, 29.0], "elements": "O Si Si O O O Si O O O O Si O Si Si O Si Si O O O Si Si O O O O O O O O O Si O O O Si Si O O O Si O O O O Si O Si O Si O O O O Si O O Si Si O O Si Si O O Si O Si O O O Hf O O Hf O O Hf O O O Hf Hf Hf O O Hf O O Hf O O Hf O O O Hf O O O O O O Hf Hf O O O O O O O O O O O Hf Hf O O O O O O Hf Hf O O Hf O O Hf Hf Hf O O O O Hf O Hf Hf Hf O Pa O Pa Lu O O O O Pa Lu O O O O O O O O Lu Pa Lu O O", "tags": "110111100111101011111011101101111001010000000011000001100111110010010000122122112221122122111222111111122111211212221221112122122211222221111221111111111111111111111111", "positions_angstrom": [[1.477, 2.543, 9.379], [1.658, 8.05, 9.181], [0.545, 3.571, 8.619], [2.056, 1.061, 11.359], [0.024, 4.633, 9.737], [3.141, 3.374, 11.426], [3.296, 4.273, 12.819], [4.433, 6.752, 5.032], [5.133, 9.379, 5.528], [6.211, 1.774, 9.907], [4.85, 5.461, 9.267], [8.335, 2.746, 13.217], [1.197, 9.74, 12.688], [8.955, 9.348, 6.669], [7.705, 10.288, 13.823], [5.259, 4.156, 5.088], [10.044, 6.1, 10.246], [6.594, 9.314, 10.972], [0.776, 7.158, 14.108], [3.778, 1.536, 9.402], [8.686, 1.646, 9.489], [8.358, 6.497, 7.922], [1.096, 6.366, 12.696], [8.112, 2.801, 11.635], [2.205, 7.073, 11.824], [4.256, 7.725, 7.469], [8.635, 6.414, 9.521], [8.544, 1.191, 13.734], [6.817, 6.023, 7.846], [4.416, 1.071, 13.1], [7.82, 9.599, 9.892], [7.102, 10.056, 12.339], [5.178, 0.732, 9.244], [9.848, 2.943, 7.645], [9.446, 10.3, 7.883], [1.322, 2.009, 14.711], [4.066, 5.213, 5.466], [2.694, 2.205, 10.396], [5.896, 3.523, 7.498], [5.955, 1.586, 5.573], [10.474, 4.151, 5.355], [6.244, 3.152, 5.952], [1.408, 8.662, 7.706], [2.59, 8.597, 5.465], [10.284, 9.016, 5.743], [8.441, 7.936, 7.242], [7.56, 2.592, 10.152], [10.294, 10.356, 10.436], [6.064, 0.06, 6.186], [7.864, 3.404, 5.766], [1.165, 8.214, 6.172], [2.559, 4.74, 5.018], [1.379, 4.453, 7.522], [8.249, 4.375, 17.809], [4.151, 0.957, 15.97], [1.242, 4.994, 5.97], [0.971, 6.608, 6.001], [2.644, 6.765, 9.161], [1.218, 10.151, 11.15], [9.044, 0.072, 9.435], [5.253, 9.976, 10.258], [7.217, 4.072, 9.584], [9.262, 3.897, 6.43], [3.867, 6.323, 8.259], [2.142, 9.251, 10.145], [5.434, 0.229, 7.686], [4.122, 8.143, 5.871], [0.298, 7.419, 9.702], [6.134, 4.733, 8.56], [9.126, 5.378, 7.072], [7.634, 10.082, 6.029], [3.843, 5.244, 7.065], [2.287, 8.032, 15.353], [5.439, 7.578, 22.165], [5.438, 10.301, 21.971], [6.931, 7.432, 18.562], [8.938, 7.577, 22.163], [7.19, 5.091, 23.926], [0.439, 7.382, 18.653], [7.272, 3.693, 20.074], [8.941, 10.301, 21.972], [0.188, 2.65, 23.976], [8.938, 3.798, 23.553], [8.882, 4.994, 19.708], [5.428, 9.803, 16.455], [3.688, 5.092, 23.926], [8.936, 2.327, 22.163], [3.627, 7.027, 18.162], [3.688, 7.9, 23.978], [7.188, 2.65, 23.982], [9.0, 10.398, 19.866], [10.499, 3.784, 19.617], [0.147, 6.242, 20.348], [8.94, 9.047, 23.555], [0.189, 7.9, 23.978], [0.189, 10.342, 23.929], [5.073, 8.411, 19.012], [1.767, 4.62, 19.92], [5.412, 5.985, 18.202], [1.603, 10.032, 15.479], [7.12, 6.22, 20.274], [10.464, 9.047, 19.629], [2.83, 6.256, 16.114], [0.187, 5.092, 23.926], [1.939, 3.797, 23.553], [8.42, 4.143, 15.586], [3.73, 6.108, 20.238], [3.731, 0.563, 20.153], [7.188, 10.34, 23.929], [5.403, 3.273, 18.302], [3.58, 3.453, 14.208], [8.94, 5.051, 21.969], [2.099, 3.016, 17.07], [1.939, 10.3, 21.972], [5.439, 5.052, 21.97], [5.439, 2.327, 22.166], [7.182, 0.985, 20.316], [5.439, 3.798, 23.553], [7.188, 6.463, 22.453], [7.734, 6.038, 15.228], [1.9, 0.606, 18.141], [1.841, 5.873, 18.368], [1.939, 2.326, 22.164], [3.437, 3.523, 19.793], [3.689, 2.651, 23.979], [3.688, 1.211, 22.454], [5.298, 4.696, 19.822], [7.189, 7.899, 23.98], [1.938, 5.051, 21.97], [1.939, 9.047, 23.554], [9.017, 0.84, 18.119], [2.297, 8.353, 19.058], [0.188, 6.462, 22.452], [5.439, 9.048, 23.555], [0.187, 1.212, 22.453], [1.938, 7.578, 22.162], [3.688, 10.341, 23.93], [10.174, 5.415, 15.875], [0.467, 8.023, 16.691], [1.799, 10.154, 19.87], [6.944, 8.457, 16.816], [7.188, 1.212, 22.455], [3.688, 6.463, 22.452], [5.618, 10.093, 19.904], [7.457, 9.025, 19.708], [2.698, 0.473, 13.845], [3.554, 8.681, 13.923], [0.584, 1.329, 16.564], [4.233, 7.401, 12.237], [7.03, 3.42, 13.924], [10.192, 6.118, 11.868], [9.801, 2.809, 16.452], [0.238, 0.928, 20.396], [9.244, 7.322, 15.54], [5.397, 2.242, 14.646], [1.765, 4.906, 13.212], [8.955, 6.84, 18.308], [4.371, 5.424, 12.656], [9.476, 3.648, 13.899], [3.851, 8.551, 16.694], [6.074, 7.864, 11.34], [7.028, 2.594, 16.233], [5.688, 0.506, 18.086], [1.697, 4.418, 15.506], [7.363, 2.418, 18.256], [3.658, 1.988, 18.131], [8.635, 9.098, 14.428], [6.435, 0.056, 14.844]]}, "structure_after_r2SCAN": {"cell_angstrom": [10.5, 10.5, 29.0], "elements": "O Si Si O O O Si O O O O Si O Si Si O Si Si O O O Si Si O O O O O O O O O Si O O O Si Si O O O Si O O O O Si O Si O Si O O O O Si O O Si Si O O Si Si O O Si O Si O O O Hf O O Hf O O Hf O O O Hf Hf Hf O O Hf O O Hf O O Hf O O O Hf O O O O O O Hf Hf O O O O O O O O O O O Hf Hf O O O O O O Hf Hf O O Hf O O Hf Hf Hf O O O O Hf O Hf Hf Hf O Pa O Pa Lu O O O O Pa Lu O O O O O O O O Lu Pa Lu O O", "tags": "110111100111101011111011101101111001010000000011000001100111110010010000122122112221122122111222111111122111211212221221112122122211222221111221111111111111111111111111", "positions_angstrom": [[1.412, 2.461, 9.31], [1.634, 8.035, 9.168], [0.545, 3.571, 8.619], [1.71, 1.065, 11.38], [0.031, 4.597, 9.749], [2.998, 3.273, 11.366], [3.061, 4.054, 12.828], [4.433, 6.752, 5.032], [5.133, 9.379, 5.528], [5.94, 1.758, 10.018], [4.845, 5.454, 9.259], [8.199, 2.372, 13.082], [1.032, 9.581, 12.639], [8.955, 9.348, 6.669], [7.454, 10.001, 13.713], [5.259, 4.156, 5.088], [10.015, 6.052, 10.214], [6.457, 9.105, 10.852], [0.408, 6.902, 14.114], [3.582, 1.284, 9.445], [8.29, 1.474, 9.232], [8.358, 6.497, 7.922], [0.95, 6.194, 12.748], [8.182, 2.462, 11.492], [2.164, 7.007, 12.121], [4.256, 7.725, 7.469], [8.604, 6.375, 9.521], [8.397, 0.843, 13.69], [6.817, 6.023, 7.846], [3.981, 0.639, 12.938], [7.708, 9.382, 9.79], [6.944, 9.904, 12.188], [5.056, 0.637, 9.243], [9.848, 2.943, 7.645], [9.446, 10.3, 7.883], [0.87, 1.914, 14.91], [4.066, 5.213, 5.466], [2.534, 2.065, 10.387], [5.896, 3.523, 7.498], [5.955, 1.586, 5.573], [10.474, 4.151, 5.355], [6.244, 3.152, 5.952], [1.408, 8.662, 7.706], [2.59, 8.597, 5.465], [10.284, 9.016, 5.743], [8.441, 7.936, 7.242], [7.374, 2.466, 10.101], [10.044, 10.337, 10.474], [6.064, 0.06, 6.186], [7.864, 3.404, 5.766], [1.165, 8.214, 6.172], [2.559, 4.74, 5.018], [1.379, 4.453, 7.522], [7.623, 3.948, 17.575], [3.65, 0.669, 15.681], [1.242, 4.994, 5.97], [0.971, 6.608, 6.001], [2.668, 6.787, 9.2], [0.992, 10.09, 11.127], [8.859, -0.029, 9.38], [5.17, 9.8, 10.126], [7.14, 4.002, 9.629], [9.262, 3.897, 6.43], [3.867, 6.323, 8.259], [1.982, 9.266, 10.143], [5.434, 0.229, 7.686], [4.122, 8.143, 5.871], [0.295, 7.352, 9.683], [6.134, 4.733, 8.56], [9.126, 5.378, 7.072], [7.634, 10.082, 6.029], [3.843, 5.244, 7.065], [1.874, 7.884, 15.338], [4.879, 6.818, 21.806], [4.878, 9.541, 21.612], [6.361, 6.734, 18.137], [8.378, 6.817, 21.804], [6.63, 4.331, 23.567], [-0.098, 6.718, 18.383], [6.776, 2.93, 19.728], [8.381, 9.54, 21.612], [-0.372, 1.89, 23.617], [8.378, 3.038, 23.194], [8.338, 4.276, 19.446], [4.725, 9.216, 15.861], [3.127, 4.332, 23.567], [8.376, 1.566, 21.804], [3.111, 6.449, 17.957], [3.128, 7.14, 23.619], [6.628, 1.89, 23.622], [8.441, 9.668, 19.519], [9.904, 3.017, 19.286], [-0.43, 5.482, 19.961], [8.38, 8.287, 23.196], [-0.371, 7.139, 23.618], [-0.371, 9.582, 23.569], [4.578, 7.615, 18.908], [1.245, 3.802, 19.419], [4.831, 5.291, 17.861], [1.106, 9.858, 15.301], [6.602, 5.522, 19.897], [9.912, 8.328, 19.419], [2.475, 6.005, 15.907], [-0.373, 4.332, 23.567], [1.379, 3.037, 23.193], [7.948, 3.773, 15.415], [3.147, 5.368, 19.885], [3.188, -0.132, 19.821], [6.628, 9.58, 23.569], [4.908, 2.574, 18.042], [3.247, 2.998, 14.059], [8.38, 4.291, 21.609], [1.435, 2.622, 17.36], [1.379, 9.54, 21.612], [4.879, 4.292, 21.611], [4.879, 1.566, 21.806], [6.663, 0.281, 19.935], [4.879, 3.038, 23.194], [6.628, 5.702, 22.093], [7.385, 5.674, 14.978], [1.375, -0.014, 17.88], [1.293, 5.188, 17.951], [1.379, 1.566, 21.804], [2.982, 2.795, 19.601], [3.128, 1.89, 23.62], [3.128, 0.451, 22.095], [4.755, 4.016, 19.493], [6.629, 7.139, 23.621], [1.378, 4.291, 21.61], [1.379, 8.287, 23.194], [8.519, 0.119, 17.749], [1.712, 7.599, 18.962], [-0.372, 5.702, 22.093], [4.879, 8.288, 23.196], [-0.373, 0.451, 22.094], [1.378, 6.818, 21.802], [3.128, 9.581, 23.57], [9.752, 5.007, 15.817], [0.075, 7.686, 16.542], [1.245, 9.45, 19.568], [6.048, 7.823, 16.438], [6.628, 0.452, 22.095], [3.128, 5.702, 22.093], [5.092, 9.41, 19.489], [6.926, 8.344, 19.241], [2.216, 0.565, 13.856], [3.687, 8.534, 14.389], [-0.019, 0.95, 16.622], [4.21, 7.214, 12.54], [6.787, 2.97, 13.631], [10.117, 6.034, 11.825], [9.04, 2.294, 16.415], [-0.323, 0.23, 20.037], [8.881, 6.94, 15.398], [5.12, 1.833, 14.351], [1.547, 4.699, 13.231], [8.427, 6.492, 17.747], [4.185, 5.18, 12.83], [9.217, 3.331, 13.861], [3.124, 8.316, 16.882], [5.9, 7.688, 11.344], [6.437, 2.349, 15.982], [5.109, -0.142, 17.699], [1.236, 4.131, 15.662], [6.852, 1.789, 17.9], [3.195, 1.285, 17.942], [8.263, 8.73, 14.313], [6.136, -0.231, 14.66]]}, "run_times": ["melt and quench of 2 cells with the learned potential PET-MAD, 64 runs (168 atoms): 2,762 to 5,632 s each on 4 vCPUs (AMD EPYC, Intel Xeon).", "r²SCAN relaxation, 128 runs (168 atoms): 359 to 2,607 s each on 16 vCPUs (AMD EPYC, Intel Xeon).", "HSE06 single point, 4 runs (168 atoms): 468 to 1,078 s each on 16 vCPUs (AMD EPYC, Intel Xeon)."]}